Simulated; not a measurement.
{"formula": "(H3O)2LiTiF6", "space_group": "C2/m", "property": "band gap", "method": {"name": "HSE06, without phonons or spin–orbit coupling", "program": "dft", "known_error": "In our tests on seven magnetic oxides of Ti or V, HSE06's gap was 0.9 to 2.2 eV wider than the measured one."}, "notes": ["Excitations within a partly filled d shell can absorb light far below this gap.", "Coordinates of k are in the reciprocal axes of the conventional cell.", "The remaining notes are on the crystal's structure and ground state.", "r²SCAN+U+rVV10 can choose the wrong magnetic order, or give one to a crystal that really has none.", "A U can give moments to a compound with one d electron that really has none, as it does the metal SrVO₃, and VO₂, whose ions really pair."], "caution": "The crystal's structure or ground state is in some doubt; see the notes after the results.", "values": {"band_gap_eV": 3.55, "gap_type": "direct", "valence_top_at": "zone-boundary point k = (1, 0, −0.5)", "conduction_bottom_at": "zone-boundary point k = (1, 0, −0.5)", "least_direct_gap_eV": 3.55, "sizes_of_the_largest_moments_within_atomic_spheres_μB": {"Ti": 0.7}}, "structure": {"cell": {"a": 7.808, "b": 6.871, "c": 5.99, "beta": 112.94}, "sites": [["Li", "2a", 0, 0, 0], ["Ti", "2c", 0, 0, 0.5], ["O", "4i", 0.3225, 0, 0.2174], ["H", "4i", 0.3048, 0, 0.3784], ["H", "8j", 0.1066, 0.375, 0.7883], ["F", "4i", 0.2634, 0, 0.5901], ["F", "8j", 0.0251, 0.1871, 0.7701]], "relaxed_in": "r²SCAN+U+rVV10 (U = 1.4 eV on Ti)", "starting_structure": "a calculated one from the Alexandria database"}, "ground_state": {"method": "r²SCAN+U+rVV10", "program": "dft", "energy_above_hull_meV_per_atom": 40, "band_gap_eV": 2.24, "magnetic_order": "ferromagnetic", "kind_of_order_is_decided_in_this_method": false}, "notes_on_the_results": {"notes": ["Both edges belong to the majority spin.", "The remaining notes are on the crystal's structure and ground state.", "The crystal's relaxation moved far from the starting structure.", "The magnetic order is undecided, since the lowest states are too close to rank with confidence.", "The gap depends on the order: in r²SCAN+U+rVV10 and on the same k-points, another state, with opposed spins and no net moment, has a gap that is 0.06 eV wider."]}, "run_times": {"this_property": ["HSE06 single point with band energies (16 atoms, 45 k-points, bands at 5 k-points, spin-polarised): 29 s on 16 vCPUs (Intel Xeon)."]}}